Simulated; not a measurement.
{"formula": "YAsS", "space_group": "Pnma", "property": "vacancy", "of": {"defect": "S vacancy", "charge": 0}, "method": {"name": "r²SCAN supercell, relaxed in a fixed cell", "program": "dft", "known_error": "In 25 pure metals the vacancy's energy was 0.3 eV from the measured one on average and up to 1.1 eV off; no alloy or metallic compound was checked, and of magnetic compounds only two oxides, whose O vacancies were 0.3 and 0.9 eV too high."}, "notes": ["It is in a supercell of 96 atoms that repeats every 10.8 Å.", "In the compound the chemical potential of S is at most its element's, and wherever it is lower, the vacancy costs less by as much."], "caution": "Some of these results are doubtful; see the notes after them.", "values": {"formation_energy_with_its_atom_put_in_its_element_eV": 4.23, "the_same_with_no_atom_moved_eV": 4.72, "element_as": "orthorhombic S₈ (space group Fddd)", "change_of_net_moment_muB": 0.0}, "structure": {"cell": {"a": 17.017, "b": 3.816, "c": 3.847}, "sites": [["Y", "4c", 0.1457, 0.25, 0.2354], ["As", "4c", 0.0013, 0.25, 0.7179], ["S", "4c", 0.313, 0.25, 0.2379]], "relaxed_in": "r²SCAN", "starting_structure": "a calculated one from the Open Quantum Materials Database"}, "ground_state": {"method": "r²SCAN", "program": "dft", "energy_above_hull_meV_per_atom": 0, "magnetic_order": "none"}, "notes_on_the_results": {"notes": ["The energy with no atom moved is rough, since it adds the gain by relaxing as found on the relaxation's coarser k-points.", "Relaxing moves the nearest atoms: 5 Y by 0.18 Å outwards on average.", "The defect shifts the Fermi level of so small a cell, so the energy can lie 0.5 eV above a lone defect's.", "The final run's finer k-points raised the vacancy's energy by 0.18 eV, which is included. A learned potential (PET-OMat) gave DFT its first guess, and found no other low minimum by pushing the atoms around this vacancy.", "The remaining notes are on the crystal's structure and ground state.", "The ground state's bands, in r²SCAN, touch or overlap only slightly, and that functional can close a real gap."]}, "run_times": {"this_property": ["The learned potential PET-OMat, relaxations of a supercell with a vacancy (95 atoms, 1 defect position): 66 s on 16 vCPUs (AMD EPYC).", "r²SCAN relaxation in a fixed cell, 2 runs (8 k-points): 56 s (96 atoms, 6 steps) and 91 s (95 atoms, 8 steps) on 16 vCPUs (AMD EPYC).", "r²SCAN single point, 4 runs (95 atoms): from 46 s (8 k-points) to 1.8 min (32 k-points) on 16 vCPUs (AMD EPYC), summing to 5.0 min.", "r²SCAN single point, 2 runs (12 atoms): 12 s (64 k-points) and 25 s (256 k-points) on 4 vCPUs (AMD EPYC).", "Together these used 2.3 vCPU-hours.", "Its runs, timed or not, include those on the perfect crystal, but not any shared ones behind its element's energy."]}}